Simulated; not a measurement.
{"formula": "Mg2Hf4Zr", "space_group": "Cmmm", "property": "optical response and colour of a metal", "method": {"name": "r²SCAN", "program": "dft", "known_error": "In our tests on 21 metals, its reflectance near 633 nm missed the measured one by 4 percentage points in the median, but by 19 to 28 in copper, TiN and AuAl₂, and in an earlier test by 38 in VN."}, "notes": ["The spectrum is that of independent particles, without local fields or spin–orbit coupling. The free electrons' damping isn't calculated, but taken as 0.1 eV. The transitions between bands are smeared by 0.1 eV, and their lifetimes, which would smooth peaks and dips, are left out.", "A reflectance is a flat surface's at normal incidence, and the colour is that of its mirror reflection in daylight. They and ε are means over polarisations. The film is free-standing and has that mean ε, and the sunlight is AM1.5G. The sphere is far smaller than the wavelength, and a value for a range is a mean over photon energy.", "The lowest plasmon is taken as the first energy at which ε₁ rises through zero with an ε₂ under 2, or under 5 if that zero is sharp. The strongest peak of energy loss can lie far higher. Over 8 eV ε₁ often grazes zero, so the plasmon can be many eV wide, and another zero could have counted. Its energy hasn't been tested against measurement."], "values": {"unscreened_plasma_energy_of_free_electrons_eV": 3.46, "least_unscreened_plasma_energy_over_polarisations_eV": 2.6, "polarisation_of_plasmon_and_onset": "along c", "lowest_plasmon_eV": 15.33, "interband_onset_eV": null, "reflectance_percent": {"450 nm": 58, "550 nm": 57, "633 nm": 63, "650 nm": 64}, "permittivity_at_633_nm": {"ε1": -8.4, "ε2": 19}, "interband_ε2": {"0.5 eV": 85, "0.75 eV": 55, "1 eV": 49, "1.25 eV": 42, "1.5 eV": 33, "2 eV": 19, "3 eV": 12, "5 eV": 6.8}, "plasmonic_quality_−ε1/ε2_at_633_nm": 0.43, "colour_CIELAB": {"L*": 81, "a*": 3, "b*": 1, "C*": 3}, "sunlight_absorbed_by_an_opaque_piece_percent": 36, "daylight_through_a_10_nm_film_percent": 24, "width_of_hyperbolic_range_eV": 0.0, "absorption_of_a_small_sphere_in_water_um2_per_um3": {"400 to 700 nm": 16, "700 to 1350 nm": 3.9}, "mean_interband_ε2_from_800_to_2500_nm": 50}, "structure": {"cell": {"a": 3.116, "b": 33.495, "c": 3.102}, "sites": [["Mg", "4i", 0, 0.2085, 0], ["Hf", "4i", 0, 0.071, 0], ["Hf", "4j", 0, 0.3647, 0.5], ["Zr", "2c", 0.5, 0, 0.5]], "relaxed_in": "r²SCAN", "starting_structure": "a calculated one from the Alexandria database"}, "ground_state": {"method": "r²SCAN", "program": "dft", "energy_above_hull_meV_per_atom": 89, "magnetic_order": "none"}, "notes_on_the_results": {"notes": ["The free electrons' plasma energy is 3.46 eV (3.7 along a, 2.6 along b and 3.9 along c). The plasmon is given for light polarised along c, where the crystal conducts best. With the transitions between bands, the lowest plasmon lies at 15.33 eV, where that polarisation's ε₁ rises through zero and ε₂, with the free electrons' part, is 0.59.", "For light polarised along c, the ε₂ of the transitions between bands is already over 1 at 0.3 eV, the lowest energy that is looked at, so no onset is given. A clear window, in which it stays under 1 just above the plasmon, is looked for only where the plasmon lies under 5 eV.", "At 633 nm, depending on the polarisation, it reflects 59% along a, 66% along b and 63% along c, a contrast of 8 points by the unrounded values.", "The absorption of a small sphere of it in water has no strong, clear peak between 0.5 and 5 eV, but rises to 79 μm² per μm³ by 5 eV. The sphere's plasmon needs ε₁ near −3.5 and a small ε₂.", "From 0.3 eV, the lowest energy that is looked at, to 0.62 eV, ε₁ is negative for one polarisation and positive for another, and that is the widest of several such stretches. But to count as hyperbolic it has to be larger in size than ε₂ in both, and no such range is 0.05 eV wide. Within that stretch it comes nearest at 0.37 eV, where ε is −58 + 119i along a, 25 + 118i along b and −44 + 106i along c."]}, "run_times": {"this_property": ["r²SCAN single point with independent-particle optics (7 atoms, 396 k-points, 140 bands, k·p interpolation between the k-points): 4.3 min on 4 vCPUs (Intel Xeon)."]}}